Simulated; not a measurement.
{"formula": "CaCrNb2N4", "space_group": "Cmcm", "property": "plasma frequency and Fermi velocity", "method": {"name": "r²SCAN", "program": "The DFT code and BoltzTraP2 26.3.1", "known_error": "In our tests on 28 metals, its plasma frequencies missed the measured ones by 13% in the median and were mostly too high, most of all in the magnets Fe and FeSn, at 1.7 and 2.6 times the measured."}, "notes": ["BoltzTraP2 interpolated the bands from 700 irreducible k-points. The sums over the Fermi surface are at 300 K, without spin–orbit coupling. The plasma frequency is Drude's, unscreened. All electrons are taken to have one mean free path λ, which isn't calculated. Correlations that make electrons heavier are left out.", "These are the figures of the magnetic order that is given, and can change much with that order.", "The remaining notes are on the crystal's structure and ground state.", "r²SCAN can give a metal moments that are too large, or that the real one lacks, and can choose the wrong order."], "caution": "The crystal's structure or ground state is in some doubt; see the notes after the results.", "structure": {"cell": {"a": 3.132, "b": 10.771, "c": 10.852}, "sites": [["Ca", "4c", 0, 0.1047, 0.25], ["Cr", "4c", 0, 0.8393, 0.25], ["Nb", "8f", 0, 0.3691, 0.0431], ["N", "4a", 0, 0, 0], ["N", "4c", 0, 0.4343, 0.25], ["N", "8f", 0, 0.2694, 0.6157]], "relaxed_in": "r²SCAN", "starting_structure": "a calculated one from the Alexandria database"}, "values": {"plasma_frequency_eV": 2.78, "rms_fermi_velocity_1e5_m_per_s": 3.57, "resistivity_times_mean_free_path_1e-16_ohm_m2": 25.1, "lowest_plasma_frequency_eV": 0.92, "highest_plasma_frequency_eV": 3.86, "resistivity_times_mean_free_path_along_best_axis_1e-16_ohm_m2": 14.0, "resistivity_times_mean_free_path_along_worst_axis_1e-16_ohm_m2": 160}, "ground_state": {"method": "r²SCAN", "program": "dft", "energy_above_hull_meV_per_atom": 117, "magnetic_order": "antiferromagnetic"}, "notes_on_the_results": {"notes": ["The plasma frequency is 3.86 eV along a, 2.73 along c and 0.92 along b, with a root mean square of 2.78. On their own k-mesh, these sums have 0.27 states per eV and atom at the Fermi level.", "The resistivity times λ is 14.0 × 10⁻¹⁶ Ω m² along a, 23.9 along c and 160 along b, with a harmonic mean of 25.1.", "The remaining notes are on the crystal's structure and ground state.", "Without a U, r²SCAN may turn an insulating nitride with moments into a metal: in our tests HSE06 opened a gap of over 0.3 eV in 12 of 40 such metals."]}, "run_times": {"this_property": ["r²SCAN single point with band energies, 8 runs (32 atoms, 288 k-points, spin-polarised): from 37 s (bands at 117 k-points) to 3.8 min (bands at 320 k-points) on 16 vCPUs, summing to 16 min.", "BoltzTraP2, band interpolation and Boltzmann transport, 4 runs (32 atoms): from 4 s (16 bands, 48 irreducible k-points) to 9 s (18 bands, 700 irreducible k-points) on 4 vCPUs (AMD EPYC), summing to 22 s.", "Together these used 4.2 vCPU-hours."]}}